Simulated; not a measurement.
{"film": "amorphous InGaZnO₄ of low density (4.75 g/cm³)", "defect": "one added H", "method": "Plane-wave PAW DFT in VASP 6.6.1, with the potentials In_d, Ga_d_GW, Zn, O and H, at 450 eV, in a periodic amorphous cell of about 72 metal atoms, made self-consistent at the one k-point (¼, ¼, ¼). Each run begins with a rough one in PBEsol, which in a charged cell gives a BRMIX warning, as it starts from neutral atoms. Every run is a single point at a structure that r²SCAN relaxed in our DFT code, in a cell that a learned potential had quenched. A defect's structure is a minimum from a search about one site. It needn't be the lowest there, nor its charge the stable one. The cell has one defect for about 100 O, and a uniform background cancels any charge. Its O are matched to the perfect film's by the least movement, which also names any vacant site, and a distance from the defect is from the nearest of that site and its H. r²SCAN and LAK are meta-GGAs, and HSE06 is a screened hybrid. A shift is a core electron's binding energy, as XPS sees it, less its element's mean in the perfect cell. An initial-state shift has no hole, and is that of the depth of r²SCAN's 1s level, for the metals too. A shift with the hole comes from the cost in total energy of taking an electron from one atom's O 1s, In 3d, Ga 2p or Zn 2p shell and out of the cell, while the valence electrons relax, without spin, and the atoms and the other core electrons are held. That cost less the 1s level's depth is set against its mean over eight O, or two atoms of that metal, drawn at random from the perfect cell, and the difference is added to the initial-state shift. A defect's cell is aligned with the perfect one on the levels of the half of the atoms that lie furthest from the defect. The atoms described are any hydroxyl's O, the nearest metal to any H on metal and, where electrons are trapped, the nearby metal or pair of metals whose spheres gain most s electrons in r²SCAN. Beside an H, those must also match the metals that hold the electrons in our DFT code. If that leaves no O or no metal, the most changed one is added, which is that within 4 Å whose 1s level the defect moves most, up or down. In, Ga and Zn count as bonded to O within 2.65, 2.35 and 2.5 Å, and to H within 2.45, 2.2 and 2.25, and H to O within 1.3.", "film's_making": "The film is modelled by 8 cubic, periodic and stoichiometric cells of 168 atoms, with no surface and no hydrogen of their own. A learned potential cooled each from a melt, at 10 K/ps from 1,900 to 700 K, in a swollen box that it then released, which left it less dense, with wider voids. r²SCAN relaxed the cells to zero pressure, though a cube keeps a shear stress of about 1 GPa, and aged them: it put a vacancy (neutral, and +2) or a proton at each O, or a hydride beside each metal atom, relaxed, undid that and relaxed again, and kept any form that was over 0.04 eV lower with no O–O or metal–metal bond. A wider search can still find lower ones. A sputtered or ALD film isn't made so, and its structure may differ.", "known_errors": "An initial-state shift can have the wrong sign beside a defect: in our first 450 or so defects, r²SCAN's hole added 0.4 to 1.0 eV at a hydroxyl, and took 0.3 to 1.0 eV from a metal with trapped electrons, 0.2 ± 0.1 from a hydride's metal and 0.1 ± 0.2 from an O beside a vacancy. Beside a charged defect that was alone, with no free carriers, the shifts would be roughly 0.2 eV higher for each positive charge and lower for each negative one, which can be 100% of them, and that isn't added. The few drawn atoms leave the zero of the shifts with a hole unsure by about 0.04 eV, or 8% of a shift of 0.5 eV. In five defects' cells, a cutoff of 600 eV or four k-points moved r²SCAN's shifts by at most 0.01 eV, or 2% of their mean size. Between gases, such shifts were within about 5% of those of PySCF with all electrons, though each metal had only two or three gases. No larger cell was tried, and no second code has repeated a film.", "lab_check": "Against hydroxyls' measured O 1s shifts in eight crystalline hydroxides and oxyhydroxides, r²SCAN's were 14% (0.16 eV) off on average, mostly too small, which passes our bar of 25%. LAK's and HSE06's were 12% off. In amorphous InGaZnO₄, ZnGa₂O₄ and ZnAl₂O₄, seven separations of O 1s from a metal's line, less the same in that metal's own oxide, were 92% (0.23 eV) off in r²SCAN, which misses that bar, though the sources themselves scatter by 0.1 to 0.3 eV. The shifts of metal–metal bonds in GaSe and InSe had the right sign and were 33% too small, but are too few for a test. No shift at a vacancy or a hydride was checked.", "series": "XPS shifts: added H atoms in amorphous InGaZnO₄ of low density (4.75 g/cm³)", "cell": {"name": "cell 3, site 92", "atoms_with_no_defect": "In24 Ga24 Zn24 O96", "side_Å": 13.65, "film's_density_g/cm³": 4.75}, "charge": "−1", "hydrogen_is": "H on metal", "atoms_within_4_Å_of_the_defect_or_described_below,_by_their_numbers_in_this_cell,_xyz_in_Å": "H 168: 0.00 0.00 0.00; Zn 54: 0.35 0.47 1.51; Zn 58: -0.54 -1.58 -0.06; O 117: -1.33 -1.68 -1.82; O 83: -0.79 -0.41 2.88; O 158: 0.90 -2.88 0.13; O 76: 0.34 2.29 2.10; O 130: 1.96 0.00 2.52; O 156: -1.85 -2.57 1.07; Ga 46: -2.17 -1.56 2.58; In 23: 2.78 -2.40 -0.87; Zn 71: 1.52 -2.90 2.04; In 5: 0.20 -2.23 -3.21; O 142: -0.44 3.92 -0.44; Ga 26: -0.38 3.73 1.37", "about_this_form": ["This form came from a search for H on metal, which usually isn't the lowest at this charge: in r²SCAN a hydroxyl beside a metal–metal bond is often lower.", "The film doesn't go back once this defect is undone, so its changes include a lasting rearrangement."], "atoms": [{"line": "O 1s of atom 130", "is": "the most changed O within 4 Å", "neighbours_(and_how_many_O_each_metal_has)": "Zn at 1.96 Å (3 O), In at 2.09 Å (5 O), In at 2.12 Å (5 O)", "from_the_defect_Å": 3.19, "in_the_perfect_film": "Zn at 1.97 Å (4 O), Zn at 2.01 Å (4 O), In at 2.12 Å (5 O), In at 2.34 Å (6 O)", "moved_from_there_Å": 0.47, "initial-state_shift_in_r²SCAN_eV": -0.67, "of_which_the_change_from_the_perfect_film_eV": -0.51, "shift_with_the_hole_eV": {"r²SCAN": -0.94, "LAK": -0.95, "HSE06": -0.96}}, {"line": "Zn 2p of atom 54", "is": "the nearest metal to an H on metal", "neighbours": "O at 1.92, 1.96 and 1.98 Å; H at 1.62 Å; nearest metal Zn at 2.74 Å", "from_the_defect_Å": 1.62, "in_the_perfect_film": "O at 1.89, 1.90, 1.97 and 2.19 Å; nearest metal Zn at 2.71 Å", "moved_from_there_Å": 0.3, "initial-state_shift_in_r²SCAN_eV": 0.17, "of_which_the_change_from_the_perfect_film_eV": 0.3, "shift_with_the_hole_eV": {"r²SCAN": -0.24, "LAK": -0.28, "HSE06": -0.26}}], "other_atoms_within_4_Å": {"columns": "the atom (and its neighbours), its distance from the defect in Å, its initial-state shift in r²SCAN, and the change in that from the perfect film, in eV", "rows": ["Zn 58 (3 O and 1 H, was 4 O) 1.68 0.45 0.72", "O 117 (InGaZn) 2.81 -0.19 -0.27", "O 83 (InGaZn, was GaZn2) 3.01 -0.64 0.02", "O 158 (In2Zn2, was InZn3) 3.02 0.13 0.23", "O 76 (GaZn2) 3.13 -0.29 -0.16", "O 156 (Ga2Zn) 3.34 0.27 0.33", "Ga 46 (4 O) 3.71 -0.30 0.07", "In 23 (5 O) 3.77 0.05 0.02", "Zn 71 (4 O) 3.86 0.28 0.07", "In 5 (5 O) 3.91 -0.30 -0.15", "O 142 (GaZn2) 3.96 -0.17 0.03", "Ga 26 (4 O) 3.99 0.04 -0.03"]}, "initial-state_shifts_in_r²SCAN_of_the_cell's_96_O": {"mean_change_from_the_perfect_film_of_the_7_within_4_Å_eV": -0.05, "greatest_eV": {"here": 0.8, "at_the_same_sites_in_the_perfect_film": 0.85}, "number_over_+0.8_eV": {"here": 0, "at_the_same_sites_in_the_perfect_film": 1}}, "rough_addition_to_the_shifts_beside_the_defect_if_it_were_alone,_with_no_background_or_free_carriers,_as_a_point_charge_in_the_film's_calculated_static_permittivity_eV": -0.31, "mean_seconds_for_one_hole_on_16_vCPUs,_with_the_last_two_starting_from_r²SCAN's_orbitals": {"the start in PBEsol": 276, "r²SCAN": 512, "LAK": 818, "HSE06": 3338}, "run_times": ["r²SCAN ground state, with core levels and field gradients, in VASP, 2 runs (168 to 169 atoms): 772 to 928 s each on 16 vCPUs (AMD EPYC, Intel Xeon).", "single points with a core hole in r²SCAN, then LAK, then HSE06, in VASP, 2 runs (169 atoms): 4,506 to 5,383 s each on 16 vCPUs (AMD EPYC).", "LAK ground state, with core levels and field gradients, in VASP (169 atoms): 843 s on 16 vCPUs (AMD EPYC).", "HSE06 ground state, with core levels and field gradients, in VASP (169 atoms): 3,508 s on 16 vCPUs (AMD EPYC)."]}